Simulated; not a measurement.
{"formula": "Ca2Ir2InSn3", "space_group": "Cm", "property": "optical response and colour of a metal", "method": {"name": "r²SCAN", "program": "dft", "known_error": "In our tests on 21 metals, its reflectance near 633 nm missed the measured one by 4 percentage points in the median, but by 19 to 28 in copper, TiN and AuAl₂, and in an earlier test by 38 in VN."}, "notes": ["The spectrum is that of independent particles, without local fields or spin–orbit coupling. The free electrons' damping isn't calculated, but taken as 0.1 eV. The transitions between bands are smeared by 0.1 eV, and their lifetimes, which would smooth peaks and dips, are left out.", "A reflectance is a flat surface's at normal incidence, and the colour is that of its mirror reflection in daylight. They and ε are means over polarisations. The film is free-standing and has that mean ε, and the sunlight is AM1.5G. The sphere is far smaller than the wavelength, and a value for a range is a mean over photon energy.", "The lowest plasmon is taken as the first energy at which ε₁ rises through zero with an ε₂ under 2, or under 5 if that zero is sharp. The strongest peak of energy loss can lie far higher. Over 8 eV ε₁ often grazes zero, so the plasmon can be many eV wide, and another zero could have counted. Its energy hasn't been tested against measurement."], "structure": {"cell": {"a": 10.799, "b": 4.354, "c": 7.58, "beta": 90.33}, "sites": [["Ca", "2a", 0, 0, 0], ["Ca", "2a", 0.1354, 0, 0.5013], ["Ir", "2a", 0.279, 0, 0.9974], ["Ir", "2a", 0.8549, 0, 0.5085], ["In", "2a", 0.4257, 0, 0.2985], ["Sn", "2a", 0.4218, 0, 0.7012], ["Sn", "2a", 0.7116, 0, 0.8014], ["Sn", "2a", 0.7183, 0, 0.2058]], "relaxed_in": "r²SCAN", "starting_structure": "a calculated one from the Open Quantum Materials Database"}, "values": {"unscreened_plasma_energy_of_free_electrons_eV": 4.29, "least_unscreened_plasma_energy_over_polarisations_eV": 3.56, "polarisation_of_plasmon_and_onset": "in the direction in which the crystal conducts best", "lowest_plasmon_eV": 13.55, "interband_onset_eV": null, "reflectance_percent": {"450 nm": 43, "550 nm": 45, "633 nm": 47, "650 nm": 49}, "permittivity_at_633_nm": {"ε1": 0.7, "ε2": 14}, "interband_ε2": {"0.5 eV": 34, "0.75 eV": 36, "1 eV": 20, "1.25 eV": 15, "1.5 eV": 19, "2 eV": 13, "3 eV": 12, "5 eV": 8.1}, "colour_CIELAB": {"L*": 73, "a*": -1, "b*": 2, "C*": 2}, "sunlight_absorbed_by_an_opaque_piece_percent": 47, "daylight_through_a_10_nm_film_percent": 32, "width_of_hyperbolic_range_eV": 0.0, "absorption_of_a_small_sphere_in_water_um2_per_um3": {"400 to 700 nm": 17, "700 to 1350 nm": 6.9}, "mean_interband_ε2_from_800_to_2500_nm": 24}, "ground_state": {"method": "r²SCAN", "program": "dft", "energy_above_hull_meV_per_atom": 0, "magnetic_order": "none"}, "notes_on_the_results": {"notes": ["The DFT code found the electrons' ground state again for the spectrum, with its own PAW datasets, at the structure that an earlier build had relaxed. The spectrum's ε₁ includes, at each photon energy, the part from the empty bands above those that are summed, and from the atoms' cores where their datasets allow that.", "The free electrons' plasma energy is 4.29 eV (5.0 along b, 4.1 nearly perpendicular to the ab plane and 3.6 at 6° from a). The plasmon is given for light polarised in the direction in which the crystal conducts best. That polarisation's ε₁ first rises through zero at 2.02 eV, but with an ε₂ of 9.4 that is too damped to count as a plasmon. The lowest zero that is sharp, or has little loss, is the plasmon at 13.55 eV.", "For light polarised in the direction in which the crystal conducts best, the ε₂ of the transitions between bands is already over 1 at 0.3 eV, the lowest energy that is looked at, so no onset is given. A clear window, in which it stays under 1 just above the plasmon, is looked for only where the plasmon lies under 5 eV.", "At 633 nm, by axis, ε is −1.9 + 9.6i along b, 0.66 + 12i at 6° from c and 3.3 + 19i nearly perpendicular to the bc plane. Depending on the polarisation, the reflectance runs from 44 to 50%, a contrast of 6 points.", "The absorption of a small sphere of it in water has no strong, clear peak between 0.5 and 5 eV, but rises to 57 μm² per μm³ by 5 eV. The sphere's plasmon needs ε₁ near −3.5 and a small ε₂.", "From 3.18 eV to 5.87 eV, ε₁ is negative for one polarisation and positive for another, and that is the widest of several such stretches. But to count as hyperbolic it has to be larger in size than ε₂ in both, and no such range is 0.05 eV wide. Within that stretch it comes nearest at 4.24 eV, where ε is −2.5 + 11i along c and 2.2 + 9.9i along b.", "ε₁ only grazes zero at the plasmon of 13.55 eV, so a small change in ε₁ would remove that crossing. At energies just above the plasmon it stays under 0.02, and it turns negative again at 13.83 eV. Its widest positive stretch after that is from 14.45 eV to the spectrum's end, at 24.00 eV."]}, "run_times": {"this_property": ["r²SCAN single point with independent-particle optics (8 atoms, 320 k-points, 72 empty bands, k·p interpolation between 80 of the k-points): 1.9 min on 16 vCPUs (Intel Xeon)."]}}